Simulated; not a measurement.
{"step": "SiF* → F* + Si*", "face": "Pt(111)", "about": "Part of a network of reactions for the thermal atomic layer deposition of Pt on itself. The slab was cut from the crystal at rev-vdW-DF2's lattice (a = 3.954 Å), and is 6.8 Å thick, with its lowest 50% of atoms held. In rev-vdW-DF2's tests of this slab with Cl, CO and an adatom, a finer k-mesh than the energies' moved an energy of adsorption by up to 0.02 eV (1.5%), a wider cell (where the site was the same) by 0.03 eV (1.7%), and more held layers by 0.04 eV (2.7%), where the percentages are of those energies' mean size.", "method": "Plane-wave PAW DFT in our DFT code. rev-vdW-DF2 made the structures and vibrations, from starts that learned potentials proposed, and r²SCAN+rVV10, optB88-vdW and RPBE are single points on those structures. optB88-vdW is close kin to rev-vdW-DF2, so their agreement shows little, and RPBE has no dispersion, so it binds large fragments too weakly. A star marks what is adsorbed. Each fragment is alone in its cell on a clean face, where a film that grows is crowded and rough. Energies are electronic, with no zero-point energy unless they say so. The slab is Pt76, with its lowest 38 atoms held, in a cell of 1.29 nm² by 22.5 Å, with a dipole correction. Its k-mesh is 2×2 shifted for structures and 3×3 shifted for energies, which are extrapolated from a Gaussian smearing of 0.2 eV. Each energy had a search for lower electronic states. rev-vdW-DF2's also tested for a magnet, and the other methods have spin only where it found one. Wavenumbers are with the slab held still, so by the reduced mass the stretch of a bond to one of its atoms is too low, by up to about half where that atom is much the lighter. Reactants and products are each at their lowest found, and apart, from runs that aren't among those timed here. Atoms count as bonded within 1.22 times the sum of their covalent radii plus 0.1 Å, and hollows of different stacking aren't told apart.", "search": "The learned potential PET-MAD began 18 scans and 40 guesses with the bonds half made, and refined the lowest, which it also tried at 24 other places. Another learned potential climbed from 32 copies of the lowest tops. DFT tried 2 of the lowest paths, and a lower one may exist. Moves between sites and conformers are taken to be faster than the step. One calculator jumped between all these structures, which is the likely cause of any warning on its trajectory's energy.", "known_errors": ["Against 15 barriers of small molecules on Ru, Rh, Ir and NiAl, derived from measurements (three are those of functionals that match molecular beams, one of them RPBE), the mean absolute error was 0.41 eV (46% of the mean size) in rev-vdW-DF2, 0.50 (55%) in r²SCAN+rVV10, 0.35 (39%) in optB88-vdW and 0.16 (18%) in RPBE. On average rev-vdW-DF2 put the 7 from the gas 0.56 eV (77%) too low, the 5 splittings on the surface 0.29 eV (31%) too low and the 3 recombinations 0.28 eV (22%) too high. In rev-vdW-DF2, 29 differences between them of over 0.2 eV (0.87 on average) were 58% off, and 86% had the right sign. So rev-vdW-DF2 missed our pass mark (0.2 eV and 25%, with differences under 50% off and 85% right in sign). RPBE met it. Trends between faces are barely tested. No measured case had a halogen, a precursor or a large ligand, or was on Mo or a silicide.", "A random 162 steps were searched again on PET-MAD alone, about three times as hard and from another seed. In rev-vdW-DF2 its top was over 0.1 eV lower (about 14% of a typical barrier) in 24, and that much higher in 11. Only 10 of the lower ones were converged saddles that lead to the products, and those were at most 0.5 eV lower.", "As a test of the program alone, VASP made r²SCAN+rVV10 single points on the same structures for 1099 steps of smaller fragments without spin. Its barriers differed from our DFT code's by a mean 0.004 eV (0.6% of their mean size), and by at most 0.03."], "outcome": "The top is a saddle that was converged on DFT's forces, with a negative curvature along its mode. DFT relaxations from its two sides gave the structures before and after it. Those could stop at 0.05 eV/Å, so either may be a shelf and no true minimum.", "top_above_the_reactants_eV": {"rev-vdW-DF2": 2.39, "r²SCAN+rVV10": 2.58, "optB88-vdW": 2.37, "RPBE": 2.52, "range": "0.21 eV, 9% of their mean size (0.21 eV without RPBE)"}, "reaction_energy_eV": {"rev-vdW-DF2": 2.46, "r²SCAN+rVV10": 2.59, "optB88-vdW": 2.45, "RPBE": 2.55, "range": "0.14 eV, 6% of their mean size (0.14 eV without RPBE)", "signs": "agree"}, "rates": {"about": "By transition-state theory, at kT/h over the highest in free energy of the top and the two sides, with no tunnelling, diffusion or count of equivalent paths. Where two fragments meet, a constant is per site, and is to be multiplied by both coverages. The adsorbate's atoms vibrate harmonically on a rigid slab, with imaginary modes and those under 50 cm⁻¹ raised to that, which understates the entropy of what is loosely bound.", "°C": [200, 300, 400], "forward": {"rev-vdW-DF2_zero_point_change_to_the_top_eV": -0.04, "rev-vdW-DF2_prefactor_over_the_top_at_300_°C_per_s": "5.9e+12", "log10_rate_constant_per_s": {"rev-vdW-DF2": [-12.5, -7.9, -4.8], "r²SCAN+rVV10": [-14.3, -9.5, -6.2], "optB88-vdW": [-12.4, -7.8, -4.6], "RPBE": [-13.7, -9.0, -5.7], "range": [1.9, 1.7, 1.6], "range_without_RPBE": [1.9, 1.7, 1.6]}}, "backward": {"rev-vdW-DF2_zero_point_change_to_the_top_eV": -0.01, "rev-vdW-DF2_prefactor_over_the_top_at_300_°C_per_s": "2.5e+12", "log10_rate_constant_per_s": {"rev-vdW-DF2": [13.0, 13.0, 13.0], "r²SCAN+rVV10": [12.6, 12.6, 12.6], "optB88-vdW": [13.0, 13.1, 13.0], "RPBE": [12.8, 12.8, 12.7], "range": [0.4, 0.5, 0.4], "range_without_RPBE": [0.4, 0.5, 0.4]}}}, "in_rev-vdW-DF2": {"apart": {"SiF*": "Si to 3 Pt", "F*": "F to 1 Pt", "Si*": "Si to 3 Pt"}, "along_the_path": {"before": {"eV_against_the_top_on_the_structures_mesh": -2.38, "parting_F1–Si2_Å": 1.59, "bonded": "Si to 3 Pt"}, "top": {"eV_against_the_top_on_the_structures_mesh": 0.0, "parting_F1–Si2_Å": 2.83, "bonded": "F to 1 Pt; Si to 3 Pt"}, "after": {"eV_against_the_top_on_the_structures_mesh": 0.0, "parting_F1–Si2_Å": 2.88, "bonded": "F to 1 Pt; Si to 3 Pt"}}, "at_the_top": {"bonds_to_the_slab_Å": {"F1–Pt(s)": [2.01], "Si2–Pt(s)": [2.32, 2.32, 2.39]}, "bader_charge_e": 0.64, "bader_charges_e": {"F1": -0.58, "Si2": 1.22}, "work_function_eV": {"clean": 5.95, "with_it": 6.01}, "d_band_centre_of_the_bonded_atoms_when_clean_eV": -2.18, "largest_move_of_a_slab_atom_Å": 0.12, "wavenumbers_cm-1": "48 107 175 239 332 429", "structure_Å": "F1 0.00 0.00 2.06; Si2 -2.79 -0.32 1.69; Pt(s) 0.31 0.04 0.07; Pt(s) -4.58 -0.53 0.12; Pt(s) -1.95 -1.72 0.04; Pt(s) -2.29 1.24 0.04"}}, "notes": ["In rev-vdW-DF2, optB88-vdW, RPBE the top lies below the reactants or the products, so the barrier is only the rise to the higher of those."], "doubts": ["Some of these results are doubtful; see the notes after them."], "notes_on_the_results": {"doubts": ["On a rigid slab the saddle has no imaginary mode, so its lowest one is left out of the rates."]}, "run_times": ["a search for a fragment's poses with the learned potential PET-MAD (78 atoms): 103 s on 16 vCPUs (AMD EPYC).", "a search for a step's saddles with the learned potential PET-MAD (78 atoms): 656 s on 16 vCPUs (AMD EPYC).", "rev-vdW-DF2 search for a saddle and its ends in our DFT code, with the learned potential PET-MAD choosing the steps (78 atoms): 667 s on 16 vCPUs (AMD EPYC).", "rev-vdW-DF2 relaxation of a slab in our DFT code (76 atoms): 85 s on 16 vCPUs (Intel Xeon).", "rev-vdW-DF2 single point on a slab in our DFT code, with a search for lower electronic states, 3 runs (76 to 78 atoms): 46 to 1,927 s each on 16 vCPUs (AMD EPYC, Intel Xeon).", "r²SCAN+rVV10 single point on a slab in our DFT code, with a search for lower electronic states, 2 runs (76 to 78 atoms): 208 to 232 s each on 16 vCPUs (AMD EPYC, Intel Xeon).", "optB88-vdW single point on a slab in our DFT code, with a search for lower electronic states, 2 runs (76 to 78 atoms): 67 to 71 s each on 16 vCPUs (AMD EPYC).", "RPBE single point on a slab in our DFT code, with a search for lower electronic states, 2 runs (76 to 78 atoms): 78 to 111 s each on 16 vCPUs (AMD EPYC, Intel Xeon).", "searches for saddles and their ends with a learned potential, and not DFT (78 atoms): 12 s on one shared H100.", "rev-vdW-DF2 force constants of an adsorbate by finite differences in our DFT code (78 atoms): 464 s on 16 vCPUs (Intel Xeon)."]}